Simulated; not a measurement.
{"formula": "HfVF6", "space_group": "Fm-3m", "property": "electronic permittivity and Born charges", "method": {"name": "HSE06 perturbation theory, with the ions held, on the structure from r²SCAN+U (U = 1 eV on V), in its magnetic order and averaged over that order's domains", "program": "dft", "known_error": "In our tests of HSE06 on 15 magnetic insulators, beside four in which it gave no value or didn't finish, the electronic permittivity was typically 6% from the measured one, and no crystal's mean error was much over 10%, except in two compounds of Eu, whose values were 20 and 51% too high."}, "notes": ["The indices and the reflectance, at normal incidence, hold well below the gap and above the vibrations, and the polarisability is by Clausius and Mossotti's relation.", "Tensors have x along a and y in the plane of a and b, and a Born tensor is that of the atom at its site's listed position, with a row for each direction of the field.", "The structure's stability wasn't tested in HSE06.", "The values leave out spin–orbit coupling.", "The remaining notes are on the crystal's structure and ground state.", "In our tests on five chlorides and bromides, the gap in r²SCAN with a U was up to 1.5 eV too narrow. We have tested no fluoride, whose gap may be several eV too narrow.", "r²SCAN+U can choose the wrong magnetic order, or give one to a crystal that really has none."], "structure": {"cell": {"a": 8.143}, "sites": [["Hf", "4a", 0, 0, 0], ["V", "4b", 0.5, 0.5, 0.5], ["F", "24e", 0.2456, 0, 0]], "relaxed_in": "r²SCAN+U (U = 1 eV on V)", "starting_structure": "a measured one from the Crystallography Open Database"}, "values": {"electronic_permittivity": 2.07, "refractive_index": 1.44, "principal_refractive_indices": [1.44, 1.44, 1.44], "birefringence": 0.0, "reflectance_below_the_gap": 0.033, "electronic_polarisability_Å3_per_formula_unit": 8.5, "electronic_permittivity_tensor": [[2.07, 0, 0], [0, 2.07, 0], [0, 0, 2.07]], "born_charges_e": [{"site": "Hf", "mean": 4.73}, {"site": "V", "mean": 2.27}, {"site": "F", "mean": -1.17, "tensor": [[-2.34, 0, 0], [0, -0.58, 0], [0, 0, -0.58]]}]}, "ground_state": {"method": "r²SCAN+U", "program": "dft", "energy_above_hull_meV_per_atom": 0, "magnetic_order": "antiferromagnetic"}, "run_times": {"this_property": ["HSE06 single point (16 atoms, 8 k-points, spin-polarised): 12 s on 16 vCPUs (AMD EPYC).", "HSE06 DFPT permittivity and Born charges with their ground state (16 atoms, 8 k-points, spin-polarised): 3.2 min on 16 vCPUs (AMD EPYC).", "Together these used 54 vCPU-minutes."]}}